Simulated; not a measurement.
{"formula": "BaNb2O6", "space_group": "Pbam", "property": "point defect", "of": {"defect": "interstitial O"}, "method": {"name": "DD-RSH-CAM supercell at one k-point, with the atoms held where r²SCAN left them after a search in PBEsol, and corrected for its size", "program": "VASP 6.6.1, with our DFT code for the band gap and the permittivities, and pydefect 0.10.1 for the correction", "known_error": "This sort of defect wasn't checked systematically, but donors' levels deeper than 0.1 eV were 0.4 eV from measured ones on average, and anion vacancies' 0.2 eV."}, "notes": ["Charges from +2 to −2 were calculated, in a supercell of 72 atoms whose images lie 9.9 Å apart. There, at one mean-value k-point, away from Γ, VASP relaxed 16 defect structures with PBEsol, and then, with r²SCAN, the best at each charge that the defect held. A relaxation stops, often at its first step in the second functional, once it is predicted to gain under 4 meV more in the first or 8 meV in the second, and that gain is counted. One that runs out of steps may have up to 50 meV left. The size correction (after Kumagai and Oba) uses a static permittivity of 17 to over 200 by axis.", "Only its likeliest places were calculated, so a lower one may have been missed. Only the nearest neighbours are listed, so longer bonds may be left out.", "The remaining notes are on the crystal's structure and ground state.", "A measured crystal that otherwise matches it is reported with a distortion to a lower symmetry, which the calculated one lacks.", "In a wide-gap oxide of Ti, V, Nb, Ta, Mo or W, the gap in r²SCAN is typically 0 to 15% below the measured edge of absorption, by our tests."], "caution": "Some of these results are doubtful; see the notes after them.", "values": {"host_band_gap_eV": 5.13, "stable_charges": [2, 0, -2], "transition_levels": [{"charges": "+2/0", "above_valence_band_eV": 2.04, "below_conduction_band_eV": 3.09}, {"charges": "0/-2", "above_valence_band_eV": 3.08, "below_conduction_band_eV": 2.05}]}, "structure": {"cell": {"a": 6.13, "b": 10.47, "c": 3.897}, "sites": [["Ba", "2a", 0, 0, 0], ["Nb", "4h", 0.0447, 0.3483, 0.5], ["O", "4g", 0.0925, 0.3483, 0], ["O", "4h", 0.1136, 0.8048, 0.5], ["O", "4h", 0.1955, 0.5397, 0.5]], "relaxed_in": "r²SCAN", "starting_structure": "a measured one from the Crystallography Open Database"}, "ground_state": {"method": "r²SCAN", "program": "our DFT code", "energy_above_hull_meV_per_atom": 0, "magnetic_order": "none"}, "notes_on_the_results": {"notes": ["VASP then ran DD-RSH-CAM on five of the defect's structures and on the perfect cell, with the atoms held. Those are the states that were stable in r²SCAN or might become so, and the hybrid hasn't tested any other charge. The valence-band top is the perfect cell's highest level, moved by r²SCAN's step from its k-point to the true top, and the gap of 5.1 eV is DD-RSH-CAM's by our DFT code. DD-RSH-CAM's share of exact exchange falls from 100% at short range to 21% at long range, which is the inverse of the crystal's electronic permittivity, and is half way between at 0.3 Å. Where a band edge is made of d levels whose shell isn't full, DD-RSH-CAM's gap can be far too wide: by 1 to 3 eV in the monoxides from MnO to NiO (Liu et al., 2020, J. Phys.: Condens. Matter 32, 015502). In our tests it is 0.7 eV too wide in TiO₂, whose shell is empty, and in LiCoO₂, whose cobalt has no moment, it is 6.5 eV where HSE06 gives 4.2.", "As the Fermi level rises through the gap, the defect's charge goes from +2 to 0, then −2. (+2/0) lies 2.04 eV above the valence-band top and 3.09 eV below the conduction-band bottom. It takes more than one electron at once (negative U), and there the charge +1 lies 0.35 eV higher. (0/−2) lies 3.08 eV above the valence-band top and 2.05 eV below the conduction-band bottom. It takes more than one electron at once (negative U), and there the charge −1 lies 0.36 eV higher.", "Counting from the valence-band top, the study from r²SCAN's energies, in HSE06's gap of 4.1 eV, has (+2/0) at 1.22 eV; (0/−2) at 2.05 eV. That puts (+2/0) 2.86 eV and (0/−2) 2.03 eV below HSE06's conduction-band bottom.", "At a charge of −2, it has 2 Nb at 1.99 to 2.03 Å, 2 O at 2.35 to 2.39 Å and 1 Ba at 2.62 Å. At a charge of 0, it has 1 O at 1.49 Å, and 2 O atoms have moved 0.6 to 0.8 Å away from it. At a charge of +2, it has 2 O at 1.46 Å, and one O atom has moved 0.9 Å towards it.", "At a charge of +1, DD-RSH-CAM leaves a force of 3.2 eV/Å, net of any in the perfect cell, on an atom of a localised state that misses being stable by 0.35 eV, so that state might gain up to some tenths of an eV by relaxing.", "The remaining notes are on the crystal's structure and ground state.", "The crystal's relaxation began in space group P2_1/c with 18 atoms in the primitive cell, and ended within 0.03 Å of the higher symmetry of space group Pbam."]}, "run_times": {"this_property": ["Our DFT code, r²SCAN DFPT permittivity and Born charges with their ground state (18 atoms, 36 k-points, 36-point k-mesh for the density and further k-points of its own for the field's response): 19 s on 16 vCPUs (AMD EPYC).", "Our DFT code, RPA@r²SCAN dielectric matrix at one q-point with its ground state (18 atoms, 4 k-points, 1,043 empty bands, 150 eV screening cutoff): 29 s on 16 vCPUs (AMD EPYC).", "Our DFT code, DD-RSH-CAM single point (18 atoms, 30 k-points): 44 s on 16 vCPUs (AMD EPYC).", "Our DFT code, DD-RSH-CAM's screened stand-in single point with band energies (18 atoms, 30 k-points, bands at 3 k-points): 74 s on 16 vCPUs (AMD EPYC).", "Our DFT code, r²SCAN single point (18 atoms, 36 k-points): 12 s on 4 vCPUs (AMD EPYC).", "Our DFT code, r²SCAN single point (18 atoms, 150 k-points): 9 s on 16 vCPUs (AMD EPYC).", "Our DFT code, HSE06 single point with band energies (18 atoms, 30 k-points, bands at 3 k-points): 81 s on 16 vCPUs (Intel Xeon).", "Our DFT code, r²SCAN single point with band energies (18 atoms, 84 k-points, bands at 4 k-points): 15 s on 4 vCPUs (AMD EPYC).", "Our DFT code, r²SCAN DFPT Γ-point phonons, permittivity and Born charges with their ground state (18 atoms, 36 k-points, 36-point k-mesh for the density and further k-points of its own for the field's response): 37 s on 16 vCPUs (AMD EPYC).", "Our DFT code, r²SCAN DFPT Γ-point phonons with their ground state (18 atoms, 150 k-points): 2.1 min on 16 vCPUs (Intel Xeon).", "pydefect, finite-size charge corrections, 19 runs: 2 to 4 s each on 4 vCPUs, summing to 54 s.", "Its runs, timed or not, include those on the perfect crystal, and the semilocal search for the defect's structures."]}}